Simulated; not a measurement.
{"formula": "Cu2ZnSiTe4", "space_group": "I-42m", "property": "Pockels effect", "method": {"name": "r²SCAN perturbation theory for χ⁽²⁾, the Raman tensors and the Born charges, and r²SCAN+rVV10 finite displacements for the vibrations at Γ, in a clamped cell at 0 K and at low optical frequency", "program": "The DFT code, with our own scripts for combining those by Veithen, Gonze and Ghosez's formula", "known_error": "The error of these figures isn't known, since our tests against measurement counted no such run."}, "notes": ["If spin–orbit coupling, which this response leaves out, makes the real gap narrower than r²SCAN's is without it, the electrons' response is probably larger, and if it closes or inverts the gap these values don't hold.", "The remaining notes are on the crystal's structure and ground state.", "r²SCAN+rVV10 puts Cu's and Ag's filled d levels too high, so such a compound's gap is typically 0.6 to 1.1 eV too narrow, and can close.", "With spin–orbit coupling a gap in r²SCAN+rVV10 is usually too narrow, so it needn't be nearer the real one than the gap without."], "caution": "Some of these results are doubtful; see the notes after them.", "values": {"largest_r_pm_per_V": null, "largest_n3r_pm_per_V": null, "largest_n3r_over_the_permittivity_along_the_field_pm_per_V": null}, "structure": {"cell": {"a": 5.948, "c": 11.838}, "sites": [["Cu", "4d", 0, 0.5, 0.25], ["Zn", "2a", 0, 0, 0], ["Si", "2b", 0, 0, 0.5], ["Te", "8i", 0.2423, 0.2423, 0.3703]], "relaxed_in": "r²SCAN+rVV10", "starting_structure": "a calculated one from the Materials Project"}, "ground_state": {"method": "r²SCAN+rVV10", "program": "dft", "energy_above_hull_meV_per_atom": 9, "magnetic_order": "none"}, "notes_on_the_results": {"notes": ["This run failed a check, so its figures are only in these notes, as calculated, and aren't given as values. In r²SCAN+rVV10 the least direct gap is only 0.60 eV, which is too small for us to rely on a response of third order.", "The electrons' response keeps r²SCAN's own gap, which is about 0.6 eV on its k-mesh, though a mesh can miss the band edges. The cell is clamped, as above its acoustic resonances, so the part that a piezoelectric strain adds is left out.", "r in pm/V, with its electrons' and its ions' parts in brackets, and x, y and z along a, b and c: r₆₃ = +7.25 (+7.41, −0.17), r₄₁ = +6.20 (+6.84, −0.64), and symmetry gives the rest.", "The largest coefficient for any polarisation of the light and direction of the field is 7.64 pm/V, for light polarised at θ = 61° from z and φ = 45° from x, and a field at θ = 44° from z and φ = 45° from x. The clamped permittivity along that field is 12.7.", "Of that coefficient, taken as positive, the electrons give +8.11 pm/V and the ions −0.47. The ions' largest parts come from the vibrations at 155 cm⁻¹ (−0.31 pm/V, with its kinetic energy 43% on Zn, 42% on Cu and 14% on Te), 184 cm⁻¹ (+0.22 pm/V, with 60% on Cu and 40% on Te) and 324 cm⁻¹ (−0.20 pm/V, with 89% on Si and 11% on Te).", "The electrons' refractive index n at low frequency is 3.291 for light polarised across c and 3.427 along it. A field E changes the refractive index n by −n³rE/2.", "The product n³r reaches 281 pm/V, for about the same light and field as r.", "The ratio of n³r to the clamped permittivity along the field reaches 22.2 pm/V, for about the same light and field as r.", "The k-points, the basis and the real-space grids leave an error of up to about 15% of the largest entry of χ⁽²⁾ or of the Raman tensors. That is the program's own bound, whose part from the k-points was 2 to 25 times the true error in our tests. Where copper's 3d shell is filled, it lies too high in r²SCAN, which tends to make the gap far too narrow, so the electrons' response may be several times too large."]}, "run_times": {"this_property": ["r²SCAN DFPT Raman tensors and χ⁽²⁾ with their ground state, 2 runs (8 atoms, 1,200-point k-mesh for the field's response in a reduced basis): 55 min (5×5×5 k-mesh) and 2.3 h (4×4×4 k-mesh) on 16 vCPUs (AMD EPYC).", "r²SCAN+rVV10 finite-difference Γ-point phonons with their ground state (8 atoms, 200 k-points): 4.2 min on 16 vCPUs (Intel Xeon).", "r²SCAN DFPT permittivity and Born charges with their ground state (8 atoms, 200 k-points, 1,344-point k-mesh for the field's response in a reduced basis): 8.1 min on 16 vCPUs (AMD EPYC).", "Together these used 55 vCPU-hours."]}}